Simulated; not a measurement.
{"formula": "ThPd3", "space_group": "P6_3/mmc", "property": "plasma frequency and Fermi velocity", "method": {"name": "r²SCAN", "program": "The DFT code and BoltzTraP2 26.3.1", "known_error": "In our tests on 28 metals, its plasma frequencies missed the measured ones by 13% in the median and were mostly too high, most of all in the magnets Fe and FeSn, at 1.7 and 2.6 times the measured."}, "notes": ["BoltzTraP2 interpolated the bands from 64 irreducible k-points. The sums over the Fermi surface are at 300 K, without spin–orbit coupling. The plasma frequency is Drude's, unscreened. All electrons are taken to have one mean free path λ, which isn't calculated. Correlations that make electrons heavier are left out."], "values": {"plasma_frequency_eV": 3.03, "rms_fermi_velocity_1e5_m_per_s": 5.4, "resistivity_times_mean_free_path_1e-16_ohm_m2": 33.9, "lowest_plasma_frequency_eV": 2.96, "highest_plasma_frequency_eV": 3.07, "resistivity_times_mean_free_path_along_best_axis_1e-16_ohm_m2": 33.7, "resistivity_times_mean_free_path_along_worst_axis_1e-16_ohm_m2": 34.3}, "structure": {"cell": {"a": 5.877, "c": 9.901}, "sites": [["Th", "2a", 0, 0, 0], ["Th", "2c", "1/3", "2/3", 0.25], ["Pd", "6g", 0.5, 0, 0], ["Pd", "6h", 0.8256, 0.6512, 0.25]], "relaxed_in": "r²SCAN", "starting_structure": "a calculated one from the Materials Project"}, "ground_state": {"method": "r²SCAN", "program": "dft", "energy_above_hull_meV_per_atom": 0, "magnetic_order": "none"}, "notes_on_the_results": {"notes": ["The plasma frequency is 3.07 eV in the ab plane and 2.96 along c, with a root mean square of 3.03. On their own k-mesh, these sums have 0.22 states per eV and atom at the Fermi level.", "The resistivity times λ is 33.7 × 10⁻¹⁶ Ω m² in the ab plane and 34.3 along c, with a harmonic mean of 33.9."]}, "run_times": {"this_property": ["r²SCAN single point with band energies, 3 runs (16 atoms, 196 k-points): from 11 s (bands at 30 k-points) to 48 s (bands at 320 k-points) on 16 vCPUs (AMD EPYC), summing to 74 s.", "BoltzTraP2, band interpolation and Boltzmann transport, 2 runs (16 atoms, 5 bands): 5 s (64 irreducible k-points) and 6 s (30 irreducible k-points) on 4 vCPUs (AMD EPYC).", "Together these used 20 vCPU-minutes."]}}